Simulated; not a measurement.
{"formula": "Cr5Ni5Rh2", "space_group": "C2/m", "property": "magnetic ground state among collinear orders", "method": {"name": "r²SCAN", "program": "dft", "known_error": "On metals of V to Ni other than oxides and halides in our tests, it told rightly whether a magnet has a net moment or is an antiferromagnet in 82 of 96, made strong magnets' net moments 14% too large on average, and gave moments to 13 of 22 that have no magnetic order. Its competing phases and elements may have used any of our builds. Put on one zero, their energies agreed within 0.13 meV per atom in nine of ten, but about one magnetic run in fifty ended in another state."}, "notes": ["The moments are spins alone, and a site's is that within a sphere whose radius is about 0.4 of its atom's shortest bond.", "A label such as Cr1 counts that element's sites, in the structure's order.", "r²SCAN puts the magnetic metals Cr, Fe and Co too low in energy beside many of their compounds, so one that has been made can seem unstable, most of all where that element is among its competing phases.", "Plain r²SCAN's moments in the antiferromagnetic metals that we tested were about right where the measured ones are large, but 1 to 2 μB too high where those are about 2 μB or less. Plain r²SCAN also gives moments, small or large, to many metals that have no magnetic order.", "r²SCAN's large moments on Cr made several metals' volumes over 5% too large in our tests."], "caution": "Some of these results are doubtful; see the notes after them.", "structure": {"cell": {"a": 10.92, "b": 3.679, "c": 8.097, "beta": 116.54}, "sites": [["Cr", "2a", 0, 0, 0], ["Cr", "4i", 0.081, 0, 0.7542], ["Cr", "4i", 0.246, 0, 0.2461], ["Ni", "2d", 0, 0.5, 0.5], ["Ni", "4i", 0.3323, 0, 0.0002], ["Ni", "4i", 0.4212, 0, 0.7567], ["Rh", "4i", 0.1631, 0, 0.4992]], "relaxed_in": "r²SCAN", "starting_structure": "a calculated one from the Alexandria database"}, "values": {"magnetic_order": "antiferromagnetic", "kind_of_order_is_decided_in_this_method": true, "net_moment_μB_per_formula_unit": 0.0, "site_moments_μB": {"Cr1": [2.56, -2.56], "Cr2": [2.64, -2.64], "Cr3": [2.68, -2.68], "Ni1": [0.07, -0.07], "Ni2": [0.21, -0.21], "Ni3": [0.04, -0.04]}, "list_of_orders": [{"order": "the ground state's order (spins opposed in all of the Cr1–Cr3 pairs at 2.47 Å, all of the Cr1–Cr2 pairs at 2.48 Å, all of the Cr2–Cr3 pairs at 2.72 Å and none of the Cr2–Cr2 pairs at 3.57 Å)", "energy_meV_per_magnetic_atom": -30}, {"order": "spins opposed in all of the Cr1–Cr3 pairs at 2.47 Å, all of the Cr1–Cr2 pairs at 2.48 Å, all of the Cr2–Cr3 pairs at 2.72 Å and all of the Cr2–Cr2 pairs at 3.57 Å", "energy_meV_per_magnetic_atom": -27}, {"order": "spins opposed in all of the Cr1–Cr3 pairs at 2.47 Å, all of the Cr1–Cr2 pairs at 2.48 Å, none of the Cr2–Cr3 pairs at 2.72 Å and none of the Cr2–Cr2 pairs at 3.57 Å", "energy_meV_per_magnetic_atom": 0}]}, "ground_state": {"method": "r²SCAN", "program": "dft", "energy_above_hull_meV_per_atom": 69}, "notes_on_the_results": {"notes": ["By their coarse meshes of k-points, the list's energies can be several meV off.", "Spins are opposed in all of the Cr1–Cr2 pairs at 2.51 Å and in all of the Cr1–Cr3 pairs at 2.53 Å. The spins form alternating (012) layers, 1.3 Å apart.", "This is the lowest state found from 32 collinear starts. The list's distances and energies, per Cr, are from rougher runs with fewer k-points, on the structure relaxed from parallel spins. With the two compared states relaxed and with the full k-points, this state lies 46 meV per Cr below the state that parallel spins led to. Some spins of a parallel start turned over by themselves, so there is no relaxed parallel state to compare with. The list leaves out further states, from +13.5 up."]}}